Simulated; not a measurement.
{"formula": "Bi2O2Se", "space_group": "C2/c", "property": "one free layer's structure and bands, and the energy to peel it off the crystal", "method": {"name": "r²SCAN+rVV10, with HSE06 for the gap that is marked so", "program": "dft", "known_error": "In our tests its exfoliation energies lay within the wide scatter of measurements for three crystals and 35% under the one measurement for a fourth, the gaps of 11 monolayers were on average a fifth narrower than tunnelling spectra give on a substrate (which itself narrows them), and the ionisation energies of three dichalcogenides were within 0.15 eV of the usual values on a substrate, so that with the narrow gaps their affinities came out 0.4 to 0.6 eV too large, while wide-gap BN's ionisation energy was 1.5 eV too small. Those tests were all without HSE06."}, "notes": ["Energies are for each Å² that the layer has in the crystal.", "X lies along the layer's a, and Y along its b.", "The layer's other figures leave out spin–orbit coupling.", "The layer was relaxed with about 14 Å of vacuum between its images, keeping its symmetry, and wasn't tested for distortions or unstable vibrations. Its cell is converged to about 0.3% by its stress, with any steps made between relaxations in fixed cells.", "The space group and the ground state are the bulk crystal's, as are the sizes of the errors in the later notes, though their warnings about the method hold for the layer too.", "The remaining notes are on the crystal's structure and ground state.", "Without spin–orbit coupling, the gap in r²SCAN+rVV10 of a compound of Pb, Bi or Po can be far wider than the real one, as it is in PbTe and Bi₂Te₃.", "With spin–orbit coupling a gap in r²SCAN+rVV10 is usually too narrow, so it needn't be nearer the real one than the gap without."], "caution": "Some of these results are doubtful; see the notes after them.", "structure": {"free_layer": {"layer_group_in_its_standard_setting": "p2/b11", "cell": {"a": 6.426, "b": 7.011, "gamma": 90.0}, "columns": ["element", "x", "y", "height_Å"], "atoms": [["Bi", 0.1936, 0.5615, -1.074], ["Bi", 0.8065, 0.0615, -1.074], ["Bi", 0.1936, 0.9385, 1.074], ["Bi", 0.8065, 0.4385, 1.074], ["O", 0.1012, 0.891, -0.922], ["O", 0.8988, 0.391, -0.922], ["O", 0.1012, 0.609, 0.922], ["O", 0.8988, 0.109, 0.922], ["Se", 0.426, 0.25, 0.0], ["Se", 0.574, 0.75, 0.0]], "relaxed_in": "r²SCAN+rVV10"}, "bulk_crystal": {"cell": {"a": 9.985, "b": 6.789, "c": 6.963, "beta": 123.51}, "sites": [["Bi", "8f", 0.1355, 0.1845, 0.1679], ["O", "8f", 0.1146, 0.0965, 0.4808], ["Se", "4e", 0, 0.576, 0.25]], "relaxed_in": "r²SCAN+rVV10", "starting_structure": "a calculated one from the Alexandria database"}}, "values": {"exfoliation_energy_meV_per_Å2": 41.5, "exfoliation_energy_meV_per_atom": 196, "exfoliation_energy_without_relaxing_the_layer_meV_per_Å2": 50.6, "layer_band_gap_eV": 2.04, "layer_gap_is_direct": false, "layer_least_direct_gap_eV": 2.16, "layer_valence_top_at": "Γ", "layer_conduction_bottom_at": "a point 0.4 of the way from Γ to Y", "layer_band_gap_hse06_eV": 2.47, "layer_band_gap_with_spin_orbit_eV": 1.82, "layer_ionisation_energy_eV": 4.62, "layer_electron_affinity_eV": 2.58, "layer_magnetic_order": "none", "layer_thickness_between_outermost_nuclei_Å": 2.15, "layer_strain_when_freed_percent": {"least": -5.3, "greatest": 0.7}, "layer_spacing_in_the_crystal_Å": 4.16, "shortest_contact_between_layers_Å": 2.77}, "ground_state": {"method": "r²SCAN+rVV10", "program": "dft", "energy_above_hull_meV_per_atom": 127, "magnetic_order": "none"}, "notes_on_the_results": {"notes": ["Where the edges lie is less sure than the gap, since other valleys may come close.", "In HSE06, by the DFT code, at the same positions and without spin–orbit coupling, the layer's gap is 2.47 eV, indirect by 0.12 eV. The crystal's gap in HSE06 is 1.61 eV.", "In the DFT code's r²SCAN+rVV10, the layer's gap is 1.82 eV with spin–orbit coupling and 2.04 eV without.", "The shortest contact between the crystal's layers is Bi–O, which may be partly a chemical bond, unlike those in the van der Waals crystals of our tests.", "The longer bonds between the layers would make the crystal count as three-dimensional if all were about 0.1 Å shorter, so calling it layered says little about how firmly the layers hold.", "The remaining notes are on the crystal's structure and ground state.", "The crystal lies 127 meV per atom above another structure of this formula, one from the Materials Project in space group I4/mmm."]}, "run_times": {"this_property": ["r²SCAN+rVV10 single point, 11 runs (10 atoms): from 10 s (16 k-points, cell with vacuum) to 23 s (112 k-points) on 4 vCPUs, summing to 2.3 min.", "r²SCAN+rVV10 single point (10 atoms, 112 k-points): 12 s on 16 vCPUs (Intel Xeon).", "r²SCAN+rVV10 relaxation in a fixed cell, 6 runs (10 atoms, 16 k-points, cell with vacuum): from 8 s (6 steps) to 14 s (8 steps) on 16 vCPUs, summing to 65 s.", "r²SCAN+rVV10 single point with band energies, 4 runs (10 atoms, 16 k-points, cell with vacuum): from 10 s (bands at 23 k-points) to 20 s (bands at 43 k-points) on 16 vCPUs, summing to 54 s.", "HSE06 single point with band energies (10 atoms, 18 k-points, bands at 2 k-points): 19 s on 32 vCPUs (AMD EPYC).", "HSE06 single point with band energies (10 atoms, 80 k-points, bands at 8 k-points): 28 s on 16 vCPUs (AMD EPYC).", "r²SCAN+rVV10+SOC single point with band energies, 2 runs (10 atoms, 8 k-points, cell with vacuum): 16 s (with a search for the band edges over many further k-points) and 28 s (bands at 16 k-points) on 16 vCPUs (AMD EPYC).", "Together these used 73 vCPU-minutes."]}}